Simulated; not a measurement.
{"formula": "Pb2O(CO3)", "space_group": "P2_12_12_1", "property": "infrared spectrum", "method": {"name": "r²SCAN, from the harmonic vibrations at Γ and the Born charges", "program": "dft", "known_error": "In our tests of r²SCAN on 200 measured infrared and Raman lines of 41 crystals, half of the frequencies were within 1.6% and nine in ten within 7%, soft ones worst, but no intensity was compared with a measurement."}, "notes": ["By symmetry, the optical modes are 21A, seen in Raman spectra alone; and 20B1 + 20B2 + 20B3, seen in both Raman and infrared spectra.", "Only a few kinds of bond are examined in naming a mode's motion, so it may also stretch others.", "The lines are at their harmonic, transverse frequencies. Stability away from Γ wasn't calculated. Intensities are areas, averaged over directions and for a mole of the formula as it's written. A relative one has the largest as 100, and is null where symmetry forbids the line. Brackets give the direction of the field that is absorbed. Only the main shares of the kinetic energy are given.", "The values leave out spin–orbit coupling.", "The remaining notes are on the crystal's structure and ground state.", "The gap in r²SCAN is typically 20 to 30% too narrow, by our tests.", "With spin–orbit coupling a gap in r²SCAN is usually too narrow, so it needn't be nearer the real one than the gap without."], "caution": "Some of these results are doubtful; see the notes after them.", "values": {"infrared_active_lines": 60, "strongest_line_cm-1": 1396, "its_intensity_km_per_mol": 1183, "total_intensity_km_per_mol": 5220, "highest_polar_longitudinal_frequency_cm-1": 1503, "lines": [{"frequency_cm-1": 22, "symmetry": "A", "relative_intensity": null, "raman_active": true, "kinetic_energy": "Pb 79%, O 17%"}, {"frequency_cm-1": 38, "symmetry": "A", "relative_intensity": null, "raman_active": true, "kinetic_energy": "Pb 91%"}, {"frequency_cm-1": 41, "symmetry": "B1 (∥ c)", "relative_intensity": 0, "raman_active": true, "kinetic_energy": "Pb 88%"}, {"frequency_cm-1": 47, "symmetry": "B2 (∥ b)", "relative_intensity": 0, "raman_active": true, "kinetic_energy": "Pb 93%"}, {"frequency_cm-1": 52, "symmetry": "B1 (∥ c)", "relative_intensity": 0, "raman_active": true, "kinetic_energy": "Pb 96%"}, {"frequency_cm-1": 54, "symmetry": "B3 (∥ a)", "relative_intensity": 0, "raman_active": true, "kinetic_energy": "Pb 97%"}, {"frequency_cm-1": 57, "symmetry": "A", "relative_intensity": null, "raman_active": true, "kinetic_energy": "Pb 99%"}, {"frequency_cm-1": 58, "symmetry": "B2 (∥ b)", "relative_intensity": 0, "raman_active": true, "kinetic_energy": "Pb 93%"}, {"frequency_cm-1": 60, "symmetry": "B3 (∥ a)", "relative_intensity": 0, "raman_active": true, "kinetic_energy": "Pb 95%"}, {"frequency_cm-1": 63, "symmetry": "B1 (∥ c)", "relative_intensity": 0, "raman_active": true, "kinetic_energy": "Pb 89%"}, {"frequency_cm-1": 67, "symmetry": "B2 (∥ b)", "relative_intensity": 1, "raman_active": true, "kinetic_energy": "Pb 94%"}, {"frequency_cm-1": 69, "symmetry": "A", "relative_intensity": null, "raman_active": true, "kinetic_energy": "Pb 92%"}, {"frequency_cm-1": 76, "symmetry": "B3 (∥ a)", "relative_intensity": 0, "raman_active": true, "kinetic_energy": "Pb 93%"}, {"frequency_cm-1": 78, "symmetry": "A", "relative_intensity": null, "raman_active": true, "kinetic_energy": "Pb 88%"}, {"frequency_cm-1": 80, "symmetry": "B1 (∥ c)", "relative_intensity": 1, "raman_active": true, "kinetic_energy": "Pb 94%"}, {"frequency_cm-1": 82, "symmetry": "B2 (∥ b)", "relative_intensity": 1, "raman_active": true, "kinetic_energy": "Pb 90%"}, {"frequency_cm-1": 94, "symmetry": "B3 (∥ a)", "relative_intensity": 3, "raman_active": true, "kinetic_energy": "Pb 91%"}, {"frequency_cm-1": 107, "symmetry": "A", "relative_intensity": null, "raman_active": true, "kinetic_energy": "O 55%, Pb 34%", "motion": "shifts CO₃ groups"}, {"frequency_cm-1": 109, "symmetry": "B3 (∥ a)", "relative_intensity": 31, "raman_active": true, "kinetic_energy": "O 59%, Pb 29%", "motion": "shifts CO₃ groups"}, {"frequency_cm-1": 109, "symmetry": "A", "relative_intensity": null, "raman_active": true, "kinetic_energy": "Pb 65%, O 32%"}, {"frequency_cm-1": 109, "symmetry": "B1 (∥ c)", "relative_intensity": 13, "raman_active": true, "kinetic_energy": "O 64%, Pb 23%", "motion": "shifts CO₃ groups"}, {"frequency_cm-1": 113, "symmetry": "B2 (∥ b)", "relative_intensity": 0, "raman_active": true, "kinetic_energy": "O 73%", "motion": "shifts CO₃ groups"}, {"frequency_cm-1": 119, "symmetry": "B3 (∥ a)", "relative_intensity": 0, "raman_active": true, "kinetic_energy": "Pb 72%, O 27%"}, {"frequency_cm-1": 120, "symmetry": "B2 (∥ b)", "relative_intensity": 2, "raman_active": true, "kinetic_energy": "Pb 89%"}, {"frequency_cm-1": 126, "symmetry": "B1 (∥ c)", "relative_intensity": 0, "raman_active": true, "kinetic_energy": "Pb 75%, O 23%"}, {"frequency_cm-1": 134, "symmetry": "A", "relative_intensity": null, "raman_active": true, "kinetic_energy": "O 66%, Pb 27%"}, {"frequency_cm-1": 136, "symmetry": "B1 (∥ c)", "relative_intensity": 0, "raman_active": true, "kinetic_energy": "O 75%, Pb 17%"}, {"frequency_cm-1": 147, "symmetry": "B2 (∥ b)", "relative_intensity": 11, "raman_active": true, "kinetic_energy": "O 61%, Pb 23%, C 16%", "motion": "shifts CO₃ groups"}, {"frequency_cm-1": 150, "symmetry": "B1 (∥ c)", "relative_intensity": 13, "raman_active": true, "kinetic_energy": "O 71%, C 16%", "motion": "shifts CO₃ groups"}, {"frequency_cm-1": 157, "symmetry": "A", "relative_intensity": null, "raman_active": true, "kinetic_energy": "O 88%", "motion": "shifts CO₃ groups"}, {"frequency_cm-1": 161, "symmetry": "A", "relative_intensity": null, "raman_active": true, "kinetic_energy": "O 84%", "motion": "shifts CO₃ groups"}, {"frequency_cm-1": 162, "symmetry": "B1 (∥ c)", "relative_intensity": 3, "raman_active": true, "kinetic_energy": "O 89%", "motion": "turns CO₃ groups"}, {"frequency_cm-1": 163, "symmetry": "B3 (∥ a)", "relative_intensity": 5, "raman_active": true, "kinetic_energy": "O 86%", "motion": "turns CO₃ groups"}, {"frequency_cm-1": 164, "symmetry": "B2 (∥ b)", "relative_intensity": 0, "raman_active": true, "kinetic_energy": "O 94%", "motion": "turns CO₃ groups"}, {"frequency_cm-1": 173, "symmetry": "B3 (∥ a)", "relative_intensity": 0, "raman_active": true, "kinetic_energy": "O 93%", "motion": "turns CO₃ groups"}, {"frequency_cm-1": 181, "symmetry": "B2 (∥ b)", "relative_intensity": 0, "raman_active": true, "kinetic_energy": "O 96%", "motion": "turns CO₃ groups"}, {"frequency_cm-1": 183, "symmetry": "A", "relative_intensity": null, "raman_active": true, "kinetic_energy": "O 92%", "motion": "turns CO₃ groups"}, {"frequency_cm-1": 191, "symmetry": "B3 (∥ a)", "relative_intensity": 2, "raman_active": true, "kinetic_energy": "O 86%", "motion": "turns CO₃ groups"}, {"frequency_cm-1": 196, "symmetry": "B1 (∥ c)", "relative_intensity": 0, "raman_active": true, "kinetic_energy": "O 93%", "motion": "turns CO₃ groups"}, {"frequency_cm-1": 212, "symmetry": "A", "relative_intensity": null, "raman_active": true, "kinetic_energy": "O 95%", "motion": "turns CO₃ groups"}, {"frequency_cm-1": 212, "symmetry": "B3 (∥ a)", "relative_intensity": 0, "raman_active": true, "kinetic_energy": "O 82%, C 15%", "motion": "shifts CO₃ groups"}, {"frequency_cm-1": 221, "symmetry": "B2 (∥ b)", "relative_intensity": 0, "raman_active": true, "kinetic_energy": "O 80%, C 17%", "motion": "shifts CO₃ groups"}, {"frequency_cm-1": 224, "symmetry": "B2 (∥ b)", "relative_intensity": 0, "raman_active": true, "kinetic_energy": "O 99%", "motion": "turns CO₃ groups"}, {"frequency_cm-1": 225, "symmetry": "B3 (∥ a)", "relative_intensity": 2, "raman_active": true, "kinetic_energy": "O 85%", "motion": "shifts CO₃ groups"}, {"frequency_cm-1": 227, "symmetry": "B1 (∥ c)", "relative_intensity": 0, "raman_active": true, "kinetic_energy": "O 97%", "motion": "turns CO₃ groups"}, {"frequency_cm-1": 250, "symmetry": "A", "relative_intensity": null, "raman_active": true, "kinetic_energy": "O 93%", "motion": "stretches Pb–O"}, {"frequency_cm-1": 257, "symmetry": "B3 (∥ a)", "relative_intensity": 9, "raman_active": true, "kinetic_energy": "O 94%", "motion": "stretches Pb–O"}, {"frequency_cm-1": 294, "symmetry": "B1 (∥ c)", "relative_intensity": 0, "raman_active": true, "kinetic_energy": "O 98%"}, {"frequency_cm-1": 295, "symmetry": "B2 (∥ b)", "relative_intensity": 0, "raman_active": true, "kinetic_energy": "O 98%"}, {"frequency_cm-1": 370, "symmetry": "A", "relative_intensity": null, "raman_active": true, "kinetic_energy": "O 97%", "motion": "stretches Pb–O"}, {"frequency_cm-1": 375, "symmetry": "B3 (∥ a)", "relative_intensity": 15, "raman_active": true, "kinetic_energy": "O 97%", "motion": "stretches Pb–O"}, {"frequency_cm-1": 423, "symmetry": "B2 (∥ b)", "relative_intensity": 17, "raman_active": true, "kinetic_energy": "O 95%", "motion": "stretches Pb–O"}, {"frequency_cm-1": 437, "symmetry": "B1 (∥ c)", "relative_intensity": 7, "raman_active": true, "kinetic_energy": "O 95%", "motion": "stretches Pb–O"}, {"frequency_cm-1": 462, "symmetry": "B2 (∥ b)", "relative_intensity": 19, "raman_active": true, "kinetic_energy": "O 94%", "motion": "stretches Pb–O"}, {"frequency_cm-1": 464, "symmetry": "A", "relative_intensity": null, "raman_active": true, "kinetic_energy": "O 96%", "motion": "stretches Pb–O"}, {"frequency_cm-1": 467, "symmetry": "B1 (∥ c)", "relative_intensity": 13, "raman_active": true, "kinetic_energy": "O 96%", "motion": "stretches Pb–O"}, {"frequency_cm-1": 486, "symmetry": "B3 (∥ a)", "relative_intensity": 0, "raman_active": true, "kinetic_energy": "O 94%", "motion": "stretches Pb–O"}, {"frequency_cm-1": 681, "symmetry": "B2 (∥ b)", "relative_intensity": 0, "raman_active": true, "kinetic_energy": "O 93%", "motion": "bends CO₃ groups"}, {"frequency_cm-1": 681, "symmetry": "B3 (∥ a)", "relative_intensity": 6, "raman_active": true, "kinetic_energy": "O 93%", "motion": "bends CO₃ groups"}, {"frequency_cm-1": 688, "symmetry": "A", "relative_intensity": null, "raman_active": true, "kinetic_energy": "O 92%", "motion": "bends CO₃ groups"}, {"frequency_cm-1": 688, "symmetry": "B1 (∥ c)", "relative_intensity": 2, "raman_active": true, "kinetic_energy": "O 92%", "motion": "bends CO₃ groups"}, {"frequency_cm-1": 690, "symmetry": "A", "relative_intensity": null, "raman_active": true, "kinetic_energy": "O 93%", "motion": "bends CO₃ groups"}, {"frequency_cm-1": 691, "symmetry": "B1 (∥ c)", "relative_intensity": 4, "raman_active": true, "kinetic_energy": "O 92%", "motion": "bends CO₃ groups"}, {"frequency_cm-1": 709, "symmetry": "B2 (∥ b)", "relative_intensity": 0, "raman_active": true, "kinetic_energy": "O 93%", "motion": "bends CO₃ groups"}, {"frequency_cm-1": 709, "symmetry": "B3 (∥ a)", "relative_intensity": 0, "raman_active": true, "kinetic_energy": "O 94%", "motion": "bends CO₃ groups"}, {"frequency_cm-1": 841, "symmetry": "B2 (∥ b)", "relative_intensity": 3, "raman_active": true, "kinetic_energy": "C 78%, O 22%", "motion": "bends CO₃ groups"}, {"frequency_cm-1": 842, "symmetry": "B1 (∥ c)", "relative_intensity": 0, "raman_active": true, "kinetic_energy": "C 78%, O 22%", "motion": "bends CO₃ groups"}, {"frequency_cm-1": 842, "symmetry": "A", "relative_intensity": null, "raman_active": true, "kinetic_energy": "C 78%, O 22%", "motion": "bends CO₃ groups"}, {"frequency_cm-1": 844, "symmetry": "B3 (∥ a)", "relative_intensity": 0, "raman_active": true, "kinetic_energy": "C 77%, O 23%", "motion": "bends CO₃ groups"}, {"frequency_cm-1": 1068, "symmetry": "B2 (∥ b)", "relative_intensity": 0, "raman_active": true, "kinetic_energy": "O 99%", "motion": "stretches C–O symmetrically"}, {"frequency_cm-1": 1069, "symmetry": "B3 (∥ a)", "relative_intensity": 0, "raman_active": true, "kinetic_energy": "O 99%", "motion": "stretches C–O symmetrically"}, {"frequency_cm-1": 1071, "symmetry": "B1 (∥ c)", "relative_intensity": 0, "raman_active": true, "kinetic_energy": "O 99%", "motion": "stretches C–O symmetrically"}, {"frequency_cm-1": 1073, "symmetry": "A", "relative_intensity": null, "raman_active": true, "kinetic_energy": "O 99%", "motion": "stretches C–O symmetrically"}, {"frequency_cm-1": 1386, "symmetry": "A", "relative_intensity": null, "raman_active": true, "kinetic_energy": "C 74%, O 26%", "motion": "stretches C–O antisymmetrically"}, {"frequency_cm-1": 1396, "symmetry": "B1 (∥ c)", "relative_intensity": 100, "raman_active": true, "kinetic_energy": "C 74%, O 26%", "motion": "stretches C–O antisymmetrically"}, {"frequency_cm-1": 1406, "symmetry": "B3 (∥ a)", "relative_intensity": 29, "raman_active": true, "kinetic_energy": "C 74%, O 26%", "motion": "stretches C–O antisymmetrically"}, {"frequency_cm-1": 1436, "symmetry": "B2 (∥ b)", "relative_intensity": 0, "raman_active": true, "kinetic_energy": "C 73%, O 27%", "motion": "stretches C–O antisymmetrically"}, {"frequency_cm-1": 1442, "symmetry": "B1 (∥ c)", "relative_intensity": 24, "raman_active": true, "kinetic_energy": "C 73%, O 27%", "motion": "stretches C–O antisymmetrically"}, {"frequency_cm-1": 1446, "symmetry": "A", "relative_intensity": null, "raman_active": true, "kinetic_energy": "C 73%, O 27%", "motion": "stretches C–O antisymmetrically"}, {"frequency_cm-1": 1457, "symmetry": "B3 (∥ a)", "relative_intensity": 93, "raman_active": true, "kinetic_energy": "C 73%, O 27%", "motion": "stretches C–O antisymmetrically"}, {"frequency_cm-1": 1460, "symmetry": "B2 (∥ b)", "relative_intensity": 3, "raman_active": true, "kinetic_energy": "C 73%, O 27%", "motion": "stretches C–O antisymmetrically"}]}, "structure": {"cell": {"a": 5.154, "b": 9.412, "c": 9.29}, "sites": [["Pb", "4a", 0.0116, 0.0479, 0.0745], ["Pb", "4a", 0.0454, 0.2393, 0.6536], ["C", "4a", 0.0093, 0.5037, 0.1069], ["O", "4a", 0.0159, 0.4933, 0.9676], ["O", "4a", 0.0429, 0.8172, 0.0683], ["O", "4a", 0.2072, 0.9997, 0.3264], ["O", "4a", 0.2237, 0.517, 0.1768]], "relaxed_in": "r²SCAN", "starting_structure": "a measured one from the Crystallography Open Database"}, "ground_state": {"method": "r²SCAN", "program": "dft", "energy_above_hull_meV_per_atom": 0, "magnetic_order": "none"}, "notes_on_the_results": {"notes": ["The second strongest line, at 1457 cm⁻¹, is 93% as strong as the strongest, so a small error could make them change places.", "The Born charges, as means over directions and each element's atoms, are 2.93 for Pb, 2.12 for C and −2.00 for O. A line's dipole needn't follow from the mean Born charges, since their principal values run from 2.40 to 3.56 for Pb, from 0.05 to 3.26 for C and from −2.94 to −0.76 for O."]}, "run_times": {"this_property": ["r²SCAN DFPT Γ-point phonons, permittivity and Born charges with their ground state (28 atoms, 24 k-points, further k-points of its own for the field's response): 75 s on 16 vCPUs (AMD EPYC)."]}}